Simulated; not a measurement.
{"material": "amorphous SiO₂/largely crystalline HfO₂ with an oxide layer of Na", "family": "dipole layers between amorphous silica and largely crystalline hafnia", "design": {"dopant": "Na", "codopant": null, "share": 50}, "added_cations_1e14_per_cm2": {"Na": 7.26}, "method": "Learned potentials made this structure. NEP89 quenched the two films, and PET-MAD relaxed them, and then, with every mass set to 25 u, melted the middle of the stack at 5000 K, held it at 3200 K for 4.5 ps, cooled it to 1400 K in 9 ps and then to 100 K, and relaxed it. r²SCAN at 500 eV (PAW, Γ point, dipole correction) then relaxed it for up to 12 steps, towards 0.12 eV/Å. Atoms tagged 0 stayed where the potentials put them, and those tagged 2 moved as one body. The undoped stacks' and crystalline oxides' values were calculated beforehand in the DFT code, with the same PAW files. A threshold shift is the vacuum step of a blank, which is the same stack with a layer of HfO₂, less this stack's.", "check_against_measurements": "This method missed its check: for six elements, differences between mean shifts were 0.32 V off, where 0.25 was allowed and predicting no change gives 0.44. That supports a large change's direction, and not its size. The other quantities are unchecked. No measured shift was compared for Na.", "limits": "There is no silicon channel, gate metal or fixed charge, and the layer was put at the interface by hand. The potentials have no explicit long-range electrostatics. PET-MAD's energies favour large dipoles more than r²SCAN's do, so it probably exaggerates differences between layers. The slab's free faces can set its gap. The melt's height is fixed by an assumed volume for each oxide, which the added thickness mostly repeats.", "note": "This is one small glass. Its step scatters from glass to glass by 0.6 to 1.2 V, depending on the layer, so only the mean of many is a prediction. A state's shares are as the DFT code divides it among the atoms, and another division would give other shares.", "zero_of_the_shifts": "The blank only adds HfO₂ to HfO₂, which should shift nothing, yet its vacuum step lies 0.26 ± 0.05 V from that of the stack with no layer, for an unknown cause. So the zero of these shifts is unsure by about that much, and those from the blank were mostly more negative than the measured ones.", "threshold_shift_of_all_cells_V": {"mean": -1.595, "standard_error": 0.097, "cells": 127, "mean_from_the_stack_with_no_layer": -1.33}, "r2SCAN": {"vacuum_step_hafnia_less_silica_eV": 1.082, "slab_gap_eV": 3.341, "highest_filled_state_shares": {"Si": 0.0, "O": 0.93, "Hf": 0.04, "Na": 0.02}, "lowest_empty_state_shares": {"Si": 0.18, "O": 0.64, "Hf": 0.01, "Na": 0.17}, "threshold_shift_V": -2.622, "largest_force_left_eV_per_angstrom": 0.083, "dopants": {"Na": {"effective_coordination_number": 4.08, "oxygen_bond_angstrom": 2.353, "share_of_its_oxygens_on_Si": 0.33, "share_of_its_oxygens_on_Hf": 0.83}}, "Si_O_Si_bridges": 46, "oxygens_on_one_Si": 4, "O_O_bonds": 0}, "structure_from_the_learned_potentials": {"cell_angstrom": [10.5, 10.5, 29.0], "elements": "Si O Si O O O O Si Si Si O Si Si O O O O O Si O O O Si Si O O Si O O Si Si O Si O O O O O Si O O Si O O O O O Si Si O O O O Si Si O O O O O O Si Si O O O O Si O Si O O O Hf Hf O Hf Hf O Hf Hf O O O O O O O O O Hf Hf Hf O O O O O O O Hf Hf Hf Hf O O O O Hf O O O Hf O O Hf O O O O O Hf O O O O O Hf O O O O Hf O Hf Hf Hf Hf O O O O O Hf Na Na Na O Na O Na Na O Na O Na", "tags": "111110010000110110011101010101100001001110000101001011000001110010111011222111211211211111222111121211121212111112122212112122121112111112111221111111111111", "positions_angstrom": [[6.395, 6.646, 10.007], [8.144, 9.424, 12.448], [1.824, 4.399, 10.95], [3.336, 1.224, 12.485], [7.364, 0.358, 10.275], [4.228, 0.771, 6.312], [3.615, 0.023, 8.666], [10.073, 6.147, 10.351], [8.544, 1.323, 6.428], [1.654, 8.799, 6.932], [7.317, 7.693, 6.409], [6.32, 3.353, 6.464], [7.22, 5.376, 12.718], [7.291, 3.05, 10.24], [10.498, 6.438, 8.853], [6.065, 1.305, 15.111], [8.986, 4.978, 10.171], [3.289, 8.769, 6.763], [4.272, 9.977, 7.281], [5.686, 0.188, 12.169], [0.638, 1.036, 12.504], [7.899, 6.861, 13.004], [1.027, 1.058, 6.143], [5.852, 2.978, 9.501], [3.034, 5.487, 8.329], [4.884, 2.027, 10.387], [7.544, 6.204, 7.052], [9.576, 7.476, 11.161], [8.376, 9.32, 8.292], [4.845, 1.587, 11.987], [8.613, 3.598, 10.923], [3.107, 3.1, 7.438], [0.102, 6.146, 7.273], [7.594, 2.522, 5.879], [7.888, 10.376, 6.012], [9.878, 2.592, 10.838], [9.104, 5.886, 6.745], [1.35, 9.315, 8.474], [1.971, 1.907, 12.989], [9.832, 0.055, 10.196], [0.736, 5.556, 11.323], [2.081, 4.222, 7.973], [1.308, 1.248, 7.749], [0.946, 4.78, 6.966], [2.177, 1.953, 5.365], [1.816, 3.365, 12.184], [8.712, 1.345, 8.072], [7.286, 0.256, 11.913], [7.343, 9.203, 7.012], [6.665, 4.953, 6.471], [5.466, 2.784, 12.846], [1.139, 9.95, 5.885], [7.951, 1.433, 12.755], [4.034, 5.525, 9.579], [8.544, 0.18, 9.196], [5.803, 9.532, 7.404], [6.145, 2.661, 7.942], [0.892, 7.412, 6.624], [7.179, 6.339, 8.63], [8.339, 4.16, 12.457], [1.511, 3.803, 9.468], [0.206, 1.187, 10.936], [2.012, 0.276, 8.86], [4.918, 3.121, 5.627], [3.251, 5.163, 10.958], [10.025, 1.533, 5.783], [1.669, 1.012, 10.244], [8.157, 7.955, 11.806], [5.186, 4.438, 9.372], [3.613, 2.255, 6.138], [4.823, 6.926, 9.712], [7.037, 7.978, 10.658], [2.044, 9.714, 21.786], [9.05, 8.043, 22.916], [0.311, 5.606, 21.308], [10.268, 5.911, 15.067], [9.147, 2.682, 20.693], [5.267, 2.096, 16.796], [9.06, 4.616, 21.814], [6.968, 4.525, 18.152], [5.385, 7.567, 18.825], [7.301, 6.798, 23.044], [9.5, 7.63, 17.218], [7.293, 1.167, 20.481], [5.549, 1.65, 22.491], [3.556, 0.738, 16.626], [7.076, 8.756, 18.91], [1.975, 6.698, 17.222], [6.986, 3.307, 16.397], [5.52, 3.155, 18.567], [3.792, 0.315, 22.323], [7.293, 0.314, 22.335], [5.548, 8.051, 22.91], [5.864, 6.008, 17.428], [3.757, 3.645, 20.417], [0.315, 1.234, 16.732], [2.37, 1.901, 18.649], [3.803, 9.237, 23.626], [0.478, 9.273, 15.274], [9.051, 1.646, 22.507], [10.366, 9.742, 17.033], [2.116, 2.233, 16.659], [3.642, 10.466, 18.594], [3.811, 5.609, 21.307], [3.753, 6.233, 19.333], [2.05, 1.65, 22.489], [7.409, 6.217, 19.371], [2.039, 7.144, 21.11], [9.42, 2.778, 16.841], [3.969, 1.04, 20.411], [9.478, 9.632, 19.032], [3.794, 8.785, 19.692], [1.974, 2.648, 20.611], [5.561, 4.623, 21.804], [0.279, 6.574, 19.326], [0.29, 0.312, 22.334], [5.541, 7.143, 21.104], [3.801, 6.796, 23.047], [3.796, 3.362, 16.221], [0.296, 9.232, 23.635], [5.724, 0.544, 18.092], [7.728, 0.229, 18.647], [7.29, 9.236, 23.635], [0.739, 3.816, 16.845], [2.06, 4.62, 21.805], [0.301, 6.792, 23.053], [7.33, 3.779, 20.195], [7.316, 5.607, 21.306], [0.31, 3.794, 20.153], [8.438, 0.058, 16.753], [8.896, 4.75, 17.436], [5.55, 9.716, 21.774], [7.122, 2.709, 14.248], [1.752, 9.423, 18.12], [0.17, 5.87, 16.93], [8.899, 7.731, 19.145], [5.509, 2.752, 20.702], [2.047, 8.046, 22.915], [1.84, 2.27, 14.509], [8.733, 2.128, 18.626], [0.259, 1.321, 20.576], [9.054, 7.14, 21.108], [9.044, 9.71, 21.789], [2.181, 7.599, 19.05], [3.713, 5.188, 17.403], [4.146, 4.108, 14.103], [0.046, 4.053, 13.928], [9.042, 2.66, 14.885], [2.746, 8.912, 15.954], [6.468, 5.599, 11.291], [9.716, 0.529, 14.289], [7.845, 6.188, 15.647], [4.582, 8.639, 17.361], [6.167, 9.716, 16.094], [6.528, 4.864, 14.051], [0.115, 7.66, 13.868]]}, "structure_after_r2SCAN": {"cell_angstrom": [10.5, 10.5, 29.0], "elements": "Si O Si O O O O Si Si Si O Si Si O O O O O Si O O O Si Si O O Si O O Si Si O Si O O O O O Si O O Si O O O O O Si Si O O O O Si Si O O O O O O Si Si O O O O Si O Si O O O Hf Hf O Hf Hf O Hf Hf O O O O O O O O O Hf Hf Hf O O O O O O O Hf Hf Hf Hf O O O O Hf O O O Hf O O Hf O O O O O Hf O O O O O Hf O O O O Hf O Hf Hf Hf Hf O O O O O Hf Na Na Na O Na O Na Na O Na O Na", "tags": "111110010000110110011101010101100001001110000101001011000001110010111011222111211211211111222111121211121212111112122212112122121112111112111221111111111111", "positions_angstrom": [[6.392, 6.67, 10.005], [8.137, 9.462, 12.414], [1.814, 4.403, 10.94], [3.323, 1.244, 12.463], [7.357, 0.37, 10.254], [4.228, 0.771, 6.312], [3.615, 0.023, 8.666], [10.061, 6.151, 10.353], [8.544, 1.323, 6.428], [1.654, 8.799, 6.932], [7.317, 7.693, 6.409], [6.32, 3.353, 6.464], [7.22, 5.412, 12.707], [7.289, 3.063, 10.229], [10.498, 6.438, 8.853], [6.024, 1.332, 15.066], [8.988, 4.972, 10.162], [3.289, 8.769, 6.763], [4.272, 9.977, 7.281], [5.683, 0.227, 12.154], [0.636, 1.017, 12.477], [7.882, 6.904, 12.977], [1.027, 1.058, 6.143], [5.85, 2.987, 9.508], [3.034, 5.487, 8.329], [4.87, 2.039, 10.371], [7.544, 6.204, 7.052], [9.556, 7.497, 11.119], [8.376, 9.32, 8.292], [4.833, 1.622, 11.987], [8.606, 3.6, 10.935], [3.107, 3.1, 7.438], [0.102, 6.146, 7.273], [7.594, 2.522, 5.879], [7.888, 10.376, 6.012], [9.865, 2.59, 10.809], [9.104, 5.886, 6.745], [1.35, 9.315, 8.474], [1.952, 1.912, 12.976], [9.84, 0.051, 10.174], [0.74, 5.57, 11.302], [2.081, 4.222, 7.973], [1.308, 1.248, 7.749], [0.946, 4.78, 6.966], [2.177, 1.953, 5.365], [1.785, 3.351, 12.143], [8.712, 1.345, 8.072], [7.284, 0.301, 11.903], [7.343, 9.203, 7.012], [6.665, 4.953, 6.471], [5.441, 2.842, 12.814], [1.139, 9.95, 5.885], [7.947, 1.498, 12.706], [4.037, 5.526, 9.579], [8.544, 0.18, 9.196], [5.803, 9.532, 7.404], [6.145, 2.661, 7.942], [0.892, 7.412, 6.624], [7.179, 6.339, 8.63], [8.336, 4.197, 12.448], [1.51, 3.8, 9.454], [0.197, 1.193, 10.924], [2.012, 0.276, 8.86], [4.918, 3.121, 5.627], [3.247, 5.16, 10.946], [10.025, 1.533, 5.783], [1.661, 1.019, 10.226], [8.148, 7.99, 11.782], [5.186, 4.445, 9.351], [3.613, 2.255, 6.138], [4.819, 6.932, 9.693], [7.023, 8.012, 10.633], [1.957, 9.772, 21.74], [8.963, 8.101, 22.87], [0.224, 5.664, 21.262], [10.216, 5.958, 15.05], [9.056, 2.749, 20.664], [5.196, 2.13, 16.752], [8.973, 4.675, 21.767], [6.894, 4.578, 18.105], [5.316, 7.611, 18.793], [7.214, 6.856, 22.998], [9.423, 7.687, 17.175], [7.213, 1.232, 20.437], [5.462, 1.708, 22.444], [3.484, 0.779, 16.598], [6.993, 8.82, 18.898], [1.919, 6.738, 17.173], [6.892, 3.369, 16.33], [5.435, 3.214, 18.504], [3.704, 0.373, 22.277], [7.206, 0.372, 22.288], [5.461, 8.109, 22.863], [5.797, 6.059, 17.372], [3.671, 3.702, 20.376], [0.262, 1.28, 16.713], [2.294, 1.963, 18.623], [3.716, 9.295, 23.58], [0.439, 9.351, 15.256], [8.964, 1.705, 22.46], [10.303, 9.787, 17.018], [2.06, 2.275, 16.657], [3.576, 10.512, 18.571], [3.724, 5.667, 21.26], [3.677, 6.284, 19.286], [1.963, 1.709, 22.442], [7.318, 6.279, 19.318], [1.952, 7.202, 21.063], [9.377, 2.82, 16.842], [3.909, 1.093, 20.363], [9.402, 9.682, 19.005], [3.71, 8.84, 19.658], [1.882, 2.723, 20.591], [5.474, 4.681, 21.757], [0.195, 6.623, 19.26], [0.203, 0.371, 22.287], [5.454, 7.201, 21.058], [3.714, 6.854, 23.001], [3.731, 3.395, 16.165], [0.209, 9.291, 23.588], [5.657, 0.595, 18.054], [7.65, 0.279, 18.626], [7.203, 9.294, 23.589], [0.684, 3.867, 16.802], [1.973, 4.679, 21.759], [0.214, 6.85, 23.007], [7.241, 3.843, 20.143], [7.229, 5.665, 21.26], [0.219, 3.862, 20.103], [8.369, 0.121, 16.732], [8.826, 4.796, 17.396], [5.463, 9.774, 21.728], [7.09, 2.755, 14.27], [1.671, 9.463, 18.083], [0.108, 5.918, 16.919], [8.81, 7.788, 19.11], [5.419, 2.806, 20.658], [1.96, 8.104, 22.869], [1.778, 2.283, 14.483], [8.646, 2.193, 18.592], [0.171, 1.392, 20.534], [8.967, 7.198, 21.062], [8.957, 9.768, 21.743], [2.108, 7.642, 19.011], [3.652, 5.205, 17.389], [4.173, 4.217, 14.117], [0.091, 4.052, 14.037], [8.998, 2.697, 14.878], [2.672, 8.903, 15.984], [6.465, 5.623, 11.274], [9.734, 0.609, 14.31], [7.807, 6.273, 15.648], [4.519, 8.69, 17.338], [6.117, 9.748, 16.082], [6.506, 4.922, 14.031], [0.067, 7.724, 13.905]]}, "run_times": ["melt and quench of 2 cells with the learned potential PET-MAD, 64 runs (156 atoms): 2,113 to 5,849 s each on 4 vCPUs (AMD EPYC, Intel Xeon).", "r²SCAN relaxation, 127 runs (156 atoms): 108 to 734 s each on 16 vCPUs (AMD EPYC, Intel Xeon).", "HSE06 single point, 4 runs (156 atoms): 373 to 751 s each on 16 vCPUs (AMD EPYC, Intel Xeon)."]}